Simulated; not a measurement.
{"formula": "SrSnTeO6", "space_group": "P312", "property": "point defect", "of": {"defect": "Sr vacancy"}, "method": {"name": "r²SCAN supercell at one k-point, searched from several starting structures in PBEsol, corrected for its size, and set against HSE06's band edges", "program": "VASP 6.6.1, with our DFT code for the band edges and the permittivity, and pydefect 0.10.1 for the correction", "known_error": "This sort of defect wasn't checked systematically, but donors' levels deeper than 0.1 eV were 0.4 eV from measured ones on average, and anion vacancies' 0.6 eV, and localised holes were up to 0.8 eV too deep; formation energies were 0.5 eV off for Schottky and Frenkel pairs, nearly all in halides, and a like calculation of neutral oxygen vacancies was 0.8 eV off."}, "notes": ["Charges from +4 to −2 were calculated, in a supercell of 72 atoms whose images lie 10.6 Å apart. There, at one mean-value k-point, away from Γ, VASP relaxed 45 defect structures with PBEsol, and then, with r²SCAN, the best at each charge that the defect held. A relaxation stops, often at its first step in the second functional, once it is predicted to gain under 4 meV more in the first or 8 meV in the second, and that gain is counted. One that runs out of steps may have up to 50 meV left. The size correction (after Kumagai and Oba) uses a static permittivity of 7.1 to 9.5 by axis.", "At a charge of 0 or above, the vacancy's holes can bond the anions around it in many ways. So further starting structures brought those anions together, or moved one towards the empty site. The most promising new structures, if any, were also relaxed in r²SCAN, and count where it finds them clearly lower. A still lower one isn't ruled out.", "The remaining notes are on the crystal's structure and ground state.", "The gap in r²SCAN is typically 20 to 30% too narrow, by our tests."], "caution": "Some of these results are doubtful; see the notes after them.", "values": {"host_band_gap_eV": 4.59, "stable_charges": null, "transition_levels": [{"charges": "0/-1", "above_valence_band_eV": null, "below_conduction_band_eV": null}, {"charges": "-1/-2", "above_valence_band_eV": 1.72, "below_conduction_band_eV": 2.87, "kind": "hole localised at the defect"}], "formation_energy_with_fermi_level_at_valence_band_top_eV": {"+3": null, "+1": 4.86, "0": null, "-1": 7.14, "-2": 8.86}, "formation_energy_with_fermi_level_in_mid_gap_eV": 4.27, "growth_for_these_energies": {"favours_the_defect": "most", "chemical_potentials_from_elements_at_0_K_eV": {"Sr": -6.59}, "in_equilibrium_with": ["O₂ gas at 1000 K and 1 bar", "solid SnO₂ from the Materials Project", "solid SnTe₃O₈ from the Materials Project"]}, "opposite_growth": {"chemical_potentials_from_elements_at_0_K_eV": {"Sr": -5.31}, "in_equilibrium_with": ["solid SrSnO₃ from the Materials Project", "solid SrTeO₃ from the Materials Project"], "adds_to_formation_energy_eV": 1.28}, "unpaired_electrons": {"-1": 1, "-2": 0}, "capture_of_a_carrier": {"charge_before": -1, "captures": "electron", "zero_phonon_line_eV": 2.87, "relaxation_energy_eV": 1.24, "mean_phonon_energy_meV": 60, "huang_rhys_factor": 20.8, "classical_barrier_to_nonradiative_capture_eV": 0.54, "emission_peak_if_radiative_eV": 1.63, "emission_width_at_300_K_eV": 0.71}}, "structure": {"cell": {"a": 5.319, "c": 5.368}, "sites": [["Sr", "1a", 0, 0, 0], ["Sn", "1d", "1/3", "2/3", 0.5], ["Te", "1f", "2/3", "1/3", 0.5], ["O", "6l", 0.3847, 0.0186, 0.705]], "relaxed_in": "r²SCAN", "starting_structure": "a calculated one, made by putting other elements into a structure from the Materials Project or the Crystallography Open Database and relaxing it with the learned potential PET-OMat"}, "ground_state": {"method": "r²SCAN", "program": "our DFT code", "energy_above_hull_meV_per_atom": 0, "magnetic_order": "none"}, "notes_on_the_results": {"notes": ["Aligned by the mean electrostatic potential, HSE06's valence-band top lies 0.84 eV below r²SCAN's, and its conduction-band bottom 0.29 eV above r²SCAN's, whose gap is 3.46 eV with the supercell's settings. These values leave out spin–orbit coupling, which hardly changes the ground state's gap. Unless it is said below, a deep level stays put while those edges move, so its depth changes by that edge's shift.", "The level (0/−1) isn't given: a further hole may well be held like the one before it, but this method can't show how deeply. At the level (−1/−2) the hole is localised on a single O (one with 1 Sn and 1 Te neighbours). Its energy is taken from the orbital that it empties, in the distorted cell with that orbital filled, since r²SCAN would spread it out, and moves with the valence-band top from r²SCAN to HSE06.", "At a charge of −2, its 6 nearest O (at first 2.55 Å away) move about 0.05 Å outwards. At a charge of +1, with one unpaired electron and 75% of the atoms' spin on one O, one O atom nearby moves 2.9 Å, into the empty site, and then has 1 O at 1.34 Å. At a charge of +3, with one unpaired electron and 79% of the atoms' spin on two O, one O atom nearby moves 2.4 Å, into the empty site, and then has 1 O at 1.19 Å, while one other O atom moves 1.7 Å towards the site. At a charge of −1 the defect has the localised hole. 83% of its orbital is on one O. The O's bond to Te, of 1.90 Å, lengthens by 0.12 Å, and its bond to Sn, of 2.03 Å, lengthens by 0.15 Å.", "At a charge of +4 it or the atoms near it can rearrange, but the best such structure that was found isn't stable: one O atom nearby moves 2.9 Å, into the empty site, and then has 1 O at 1.22 Å.", "At a charge of −1 the defect can capture an electron from the conduction-band bottom, which frees 2.87 eV. The atoms then move, by 2.5 amu^½ Å in mass-weighted distance, and give 1.24 eV to phonons, so the emission peaks at 1.63 eV. Of that relaxation, 0.36 eV is the correction for the cell's size, mostly for the ions' polarisation beyond it. The motion and its forces are only those within the cell. By the forces that set off that motion, the phonons' mean energy is 60 meV, and so the Huang–Rhys factor is 21. That makes the band 0.64 eV wide at half its height in the cold, and 0.71 eV at 300 K. The two states' parabolas cross 0.54 eV up, which is the classical barrier to capture without light. Any error in HSE06's gap passes into these energies. Stiff modes rule the phonons' mean energy, so the Huang–Rhys factor is a lower bound. The electron is taken from its band's edge, though by this method it first traps itself in this crystal, by perhaps 0.21 eV, which would lower the zero-phonon line by as much. In our tests in GaN, this method's emission peaks were 0.15 to 0.9 eV too low.", "Where this defect's charge is +4, +3, +2 or +1, an atom has left its site, or a carrier lies some way off, so the defect has no clear centre. The size correction's point charge is then put at whichever of several places, among the defect's parts, makes the correction largest. One point charge describes so extended a defect only roughly, so those energies and their levels are less sure.", "These further numbers aren't settled. By r²SCAN's own states, at +4, +3, +2, +1, 0, −1 and −2, without the trapped one, the metastable (0/−1) lies 1.03 eV above the valence-band top, and (+1/−2) lies 1.33 eV above the valence-band top. A carrier in a wide orbital is counted from its band edge there, and moves with it from r²SCAN to HSE06. The energy of so spread a hole depends on the cell. At its one k-point, the perfect crystal's highest filled level lies 0.05 eV below the valence-band top.", "The closed shell at a charge of +2 came out unstable beside a stable open one, from whose structure it wasn't started. So a lower form or spin of it may have been missed, and its energy and levels aren't settled. By this method a hole also traps itself in the perfect crystal, by 0.77 eV, so no more than the rest of its depth binds it to the defect. Whether a charge more positive than 0 is stable isn't known, since that turns on an energy that this method can't give.", "These numbers aren't settled, and are only for information. The charges that came out stable are +3, +1, −1 and −2.", "O₂ is taken as no richer than at 1000 K and 1 bar, and all else is at 0 K. With the Fermi level less than 0.16 eV below the conduction-band bottom its energy is below zero, so it would form until it had pushed the Fermi level back.", "Only the nearest neighbours are listed, so longer bonds may be left out. HSE06 often makes so wide a gap too narrow, by a few tenths of an eV or, in the widest, by over 2 eV, so levels may lie further from one edge or both than is given, and one just inside the true gap may be missed. The edges' error also passes into the formation energies of charged states, and of those with a shallow or localised carrier.", "Any figure here that rests on the energy at a charge of +4 or +2 may be only rough. The size correction takes the defect for one point charge, which fits at least one of its states there poorly.", "At a charge of +4 another of the defect's structures may be lower than the one that was picked from the search in PBEsol, so that state's energy may be some tenths of an eV too high.", "At one or more charges, the potentials at the distant atoms, on which the correction for the supercell's size is aligned, disagree among themselves. So that correction is unusually uncertain there, and the values that it's likeliest to spoil aren't given."]}, "run_times": {"this_property": ["Our DFT code, r²SCAN single point (9 atoms, 81 k-points): 8 s on 4 vCPUs (AMD EPYC).", "Our DFT code, HSE06 single point with band energies (9 atoms, 4×4×4 k-mesh, bands at 1 k-point): 14 s on 16 vCPUs (Intel Xeon).", "Our DFT code, r²SCAN single point with band energies (9 atoms, 6×6×6 k-mesh, bands at 4 k-points): 16 s on 4 vCPUs (Intel Xeon Platinum 8259CL).", "Our DFT code, r²SCAN DFPT Γ-point phonons, permittivity and Born charges with their ground state (9 atoms, 81 k-points, further k-points of its own for the field's response): 53 s on 4 vCPUs (Intel Xeon 6975P-C).", "pydefect, finite-size charge corrections, 50 runs: 2 to 3 s each on 4 vCPUs, summing to 1.8 min.", "Its runs, timed or not, include those on the perfect crystal, and any on an element, but not those behind its hull of competing phases."]}}